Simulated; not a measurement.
{"formula": "FeIr2Cu", "space_group": "C2/m", "property": "orbital make-up of the electronic states", "method": {"name": "r²SCAN, with Löwdin's projections of the states", "program": "our DFT code", "known_error": "In our tests on 61 crystals, our DFT code and VASP agreed within 0.05 eV on a centre and 1 point on a share nine times in ten, but another choice of orbitals often changes a share by 10 to 60% of itself, and typically moves a centre by 0.1 eV, or by 0.3 for an early metal's d and 0.7 for a metal's p."}, "notes": ["Our DFT code projects the states on free atoms' orbitals, made orthogonal by Löwdin's method, and our own script averages over energy, so counts and shares are approximate.", "A shell's centre is the mean energy of the middle 80% of its filled states, over all its element's atoms, and its marks are the means around their 10% and 90% points. Its count includes its share of the bonds, so a formally empty shell has one too.", "Energies are from the Fermi level, and states are counted down to −12 eV. A shell may have gaps between its marks, so its centre is a mean and needn't be a level. Weight in a distant band can pull a mark far out, and the centre too.", "Densities of states are of both spins, and are converged to about 5%, except beside narrow peaks and in dips. Those at the Fermi level are averaged over about 0.1 eV, so beside a steep edge they take in its tail.", "The rest of the states lies in shells that aren't named, such as most elements' outer s, or in no orbital, as between the atoms. Most metals' empty p shells aren't projected on, so their neighbours' counts and shares take in part of that weight.", "These states are calculated without spin–orbit coupling, which would split Ir 5d.", "The remaining notes are on the crystal's structure and ground state.", "r²SCAN puts the magnetic metals Cr, Fe and Co too low in energy beside many of their compounds, so one that has been made can seem unstable, most of all where that element is among its competing phases.", "r²SCAN can give a metal moments that are too large, or that the real one lacks, and can choose the wrong order."], "values": {"filled_shells": {"Fe 3d": {"electrons_per_atom": 6.5, "centre_eV": -3.52, "lower_mark_eV": -5.6, "upper_mark_eV": -1.0}, "Ir 5d": {"electrons_per_atom": 8.0, "centre_eV": -3.41, "lower_mark_eV": -6.1, "upper_mark_eV": -0.7}, "Cu 3d": {"electrons_per_atom": 9.7, "centre_eV": -2.99, "lower_mark_eV": -4.7, "upper_mark_eV": -1.5}}, "states_at_the_fermi_level_per_eV_per_atom": 0.69, "mean_states_per_eV_per_atom_in_ranges_from_the_fermi_level": {"−1.5 to 0 eV": 1.0, "−0.3 to 0 eV": 0.78, "0 to 0.3 eV": 0.61, "0 to 1.5 eV": 0.76}, "shares_at_the_fermi_level_percent": {"Ir 5d": 56, "Fe 3d": 26, "Cu 3d": 8, "the rest": 11}, "states_at_the_fermi_level_per_eV_per_atom_of_its_element": {"Fe 3d": 0.71, "Ir 5d": 0.78, "Cu 3d": 0.21}}, "structure": {"cell": {"a": 8.552, "b": 2.703, "c": 4.676, "beta": 100.63}, "sites": [["Fe", "2a", 0, 0, 0], ["Ir", "4i", 0.2532, 0, 0.7494], ["Cu", "2d", 0, 0.5, 0.5]], "relaxed_in": "r²SCAN", "starting_structure": "a calculated one from the Alexandria database"}, "ground_state": {"method": "r²SCAN", "program": "our DFT code", "energy_above_hull_meV_per_atom": 73, "magnetic_order": "antiferromagnetic"}, "notes_on_the_results": {"notes": ["Within 1.5 eV of the Fermi level the density of states, per eV and atom and averaged over about 0.1 eV, is highest (1.16) at −0.55 eV. Within 1.5 eV of the Fermi level it is lowest (0.61) at +0.20 eV."]}, "run_times": {"this_property": ["Our DFT code, r²SCAN single point with density of states (8 atoms, 784 k-points, 4,375-point k-mesh for the density of states, spin-polarised): 58 s on 16 vCPUs (AMD EPYC)."]}}